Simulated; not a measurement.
{"formula": "Li2CoIn8", "space_group": "P4/mmm", "property": "magnetic ground state among collinear orders", "method": {"name": "r²SCAN", "program": "dft", "known_error": "On metals of V to Ni other than oxides and halides in our tests, it told rightly whether a magnet has a net moment or is an antiferromagnet in 82 of 96, made strong magnets' net moments 14% too large on average, and gave moments to 13 of 22 that have no magnetic order. Its competing phases and elements may have used any of our builds. Put on one zero, their energies agreed within 0.13 meV per atom in nine of ten, but about one magnetic run in fifty ended in another state."}, "notes": ["The moments are spins alone, and a site's is that within a sphere whose radius is about 0.4 of its atom's shortest bond.", "r²SCAN puts the magnetic metals Cr, Fe and Co too low in energy beside many of their compounds, so one that has been made can seem unstable, most of all where that element is among its competing phases.", "Plain r²SCAN's moments in the antiferromagnetic metals that we tested were about right where the measured ones are large, but 1 to 2 μB too high where those are about 2 μB or less. Plain r²SCAN also gives moments, small or large, to many metals that have no magnetic order."], "caution": "Some of these results are doubtful; see the notes after them.", "values": {"magnetic_order": "antiferromagnetic", "kind_of_order_is_decided_in_this_method": true, "net_moment_μB_per_formula_unit": 0.0, "site_moments_μB": {"Co": [0.8, -0.8]}, "list_of_orders": [{"order": "spins opposed in none of the Co–Co pairs at 4.46 Å and all at 12.02 Å (0.6 μB on Co)", "energy_meV_per_magnetic_atom": -4.9}, {"order": "the ground state's order (spins opposed in all of the Co–Co pairs at 4.46 Å and all at 12.02 Å)", "energy_meV_per_magnetic_atom": -4.5}, {"order": "spins opposed in half of the Co–Co pairs at 4.46 Å and none at 12.02 Å (0.4 μB on Co)", "energy_meV_per_magnetic_atom": -0.3}, {"order": "no moments", "energy_meV_per_magnetic_atom": 0}]}, "structure": {"cell": {"a": 4.473, "c": 11.963}, "sites": [["Li", "2g", 0, 0, 0.301], ["Co", "1a", 0, 0, 0], ["In", "2e", 0, 0.5, 0.5], ["In", "2h", 0.5, 0.5, 0.309], ["In", "4i", 0, 0.5, 0.1236]], "relaxed_in": "r²SCAN", "starting_structure": "a calculated one from the Alexandria database"}, "ground_state": {"method": "r²SCAN", "program": "dft", "energy_above_hull_meV_per_atom": 23}, "notes_on_the_results": {"notes": ["By their coarse meshes of k-points, the list's energies can be several meV off.", "Spins are opposed in all of the Co–Co pairs at 4.47 Å and in none at 6.33 Å. The spins form alternating (111) layers, 3.1 Å apart. Only some starts reach its moments, and DFT often gives such a metal moments that the real one lacks, so this one's may not be real.", "This is the lowest state found from eight collinear starts. The list's distances and energies, per Co, are from rougher runs with fewer k-points, on the structure relaxed from parallel spins. With the two compared states relaxed and with the full k-points, this state lies 10.2 meV per Co below the state without moments. The order that is lowest in the list has no final run to set against this one, so the pattern of the opposed spins is in doubt."]}}